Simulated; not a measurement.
{"material": "amorphous SiO₂/largely crystalline HfO₂ with an oxide layer of 75% Ba and 25% Ca", "family": "dipole layers between amorphous silica and largely crystalline hafnia", "design": {"dopant": "Ca", "codopant": "Ba", "share": 75}, "added_cations_1e14_per_cm2": {"Ba": 5.44, "Ca": 1.81}, "method": "Learned potentials made this structure. NEP89 quenched the two films, and PET-MAD relaxed them, and then, with every mass set to 25 u, melted the middle of the stack at 5000 K, held it at 3200 K for 4.5 ps, cooled it to 1400 K in 9 ps and then to 100 K, and relaxed it. r²SCAN in our DFT code at 500 eV (PAW, Γ point, dipole correction) then relaxed it for up to 12 steps, towards 0.12 eV/Å. Atoms tagged 0 stayed where the potentials put them, and those tagged 2 moved as one body. The undoped stacks' and crystalline oxides' values were calculated beforehand in our DFT code, with the same PAW files. A threshold shift is the vacuum step of a blank, which is the same stack with a layer of HfO₂, less this stack's.", "check_against_measurements": {"summary": "This method missed its check against measured shifts twice. At first, against the stack with no layer, only three of La, Al, Y, Mg and Sc had the right sign, where four were asked. The blank was brought in after that, and Ti, Ta, Sr and three lanthanides were tried, the last with Y standing in for them in the melt. Differences between layers were then 0.32 V off (root mean square), where 0.25 was allowed and predicting no change gives 0.44. Against the blank, ten of the 11 shifts were too negative, and two of the three measured as positive weren't reproduced. The most negative shift was about twice the largest reported for it, and for the four new elements with negative measured shifts, differences were no better than predicting none. So the check supports a large change's direction, and not its size. Most measured doses are unknown, and two values are inferred from abstracts. The other elements, and the gap, thickness and energy, are unchecked.", "properties": {"threshold shift": {"bar": "missed, with differences between layers 0.32 V off, where 0.25 was allowed and predicting no change gives 0.44, and two of three measured positive shifts not reproduced", "least_change_taken_as_resolved": "0.75 V"}}}, "limits": "There is no silicon channel, gate metal or fixed charge, and the layer was put at the interface by hand. The potentials have no explicit long-range electrostatics. PET-MAD's energies favour large dipoles more than r²SCAN's do, so it probably exaggerates differences between layers. The slab's free faces can set its gap. The melt's height is fixed by an assumed volume for each oxide, which the added thickness mostly repeats.", "zero_of_the_shifts": "The blank only adds HfO₂ to HfO₂, which should shift nothing, yet its vacuum step lies 0.26 ± 0.05 V from that of the stack with no layer, for an unknown cause. So the zero of these shifts is unsure by about that much, and those from the blank were mostly more negative than the measured ones.", "cells": 128, "threshold_shift_V": {"mean": -1.33, "standard_error": 0.085}, "added_thickness_angstrom": {"mean": 2.842, "standard_error": 0.024}, "slab_gap_r2SCAN_plus_HSE06_opening_eV": {"mean": 4.678, "standard_error": 0.051}, "energy_per_cation_from_crystalline_oxide_eV": {"mean": -1.245, "standard_error": 0.029}, "single_cells_shifts_V": [-0.25, -1.73, -0.47, -0.35, -3.21, -1.3, -0.74, -1.37, 0.26, -0.69, -1.05, -2.64, 0.16, -1.3, -0.41, -0.21, -1.71, 0.23, 0.22, -0.49, -0.89, -3.53, -1.22, -0.84, -0.19, 0.91, -1.61, -0.86, -1.29, -2.43, -2.2, -2.83, -2.22, -0.99, -1.65, -0.67, -1.96, -0.69, -1.96, -2.09, -0.61, 0.05, -2.26, -2.18, -0.24, 0.05, -1.35, -1.36, -1.37, -0.84, -1.75, -1.22, -2.28, -2.37, -0.49, -1.7, -2.29, -3.01, -0.56, -3.07, -0.88, -1.02, -1.06, -1.83, -0.6, -1.24, -0.76, -0.47, -2.29, -2.19, 0.11, -1.59, 1.07, -0.39, -0.17, -2.4, -1.04, -3.0, -0.84, -0.26, -1.32, -0.6, -1.5, -2.83, -1.35, -1.28, -1.17, -0.6, -2.4, -1.01, -0.21, -2.28, -1.12, -0.94, -1.76, -1.8, -0.74, -1.85, -2.6, -2.02, -2.23, -4.53, -2.14, -1.57, -1.86, -1.62, -0.89, -0.74, -1.21, -1.95, -2.51, -1.67, -1.32, -2.49, -0.89, 0.13, -1.9, -0.59, -0.61, -1.82, -0.64, -2.89, -2.52, -2.15, -0.37, -1.74, -0.08, -2.07], "report": "Means over 128 cells, each ± its standard error. Learned potentials melted, quenched and relaxed them, and r²SCAN relaxed their middles further.\nThreshold shift from the blank: −1.33 ± 0.08 V. Single cells scatter by 0.96 V, with quartiles of −2.04, −1.29 and −0.61 V.\nThat is a dipole of −0.49 ± 0.03 D for each added cation, counted positive where the hafnia's side is positive.\nFrom the stack with no layer, the shift would be −1.07 ± 0.10 V. The check against measurements didn't settle which zero is better.\nFormal ionic charges on the same atoms, with no electronic screening, would give −1.60 ± 0.34 V from the blank.\nIn 4 of the cells, HSE06 at fixed atoms moves the shift by +0.00 ± 0.01 V. That isn't included.\nNo measured shift was compared for Ba.\nNo measured shift was compared for Ca.\nBa: effective coordination number 5.4, with Ba–O bonds of 2.70 Å. Of its oxygens, 56% also bind Si and 53% Hf. Its depths have a standard deviation of 2.2 Å.\nCa: effective coordination number 4.8, with Ca–O bonds of 2.32 Å. Of its oxygens, 48% also bind Si and 59% Hf. Its depths have a standard deviation of 2.2 Å.\nAgainst the stack with no layer, Si–O–Si bridges change by −1.5 ± 0.2 a cell, and oxygens on just one Si by +3.1 ± 0.4. Against the blank, whose HfO₂ itself opens about two bridges, they change by +0.5 ± 0.2 and −1.0 ± 0.4.\nThickness added to the stack with no layer: +2.84 ± 0.02 Å. The melt was held 2.88 Å taller, by an assumed 39.6 Å³ for each added cation with its oxygen, so this thickness mostly repeats an input.\nGap of the whole slab: 4.68 ± 0.05 eV, against 5.09 in the blank. It is r²SCAN's mean of 3.65 eV, plus the 1.02 eV that HSE06 adds in 4 of the cells.\nIn r²SCAN the highest filled state lies 94% on O, with 32% in the two unmelted outer layers. In r²SCAN the lowest empty state lies 57% on O, 21% on Hf, 13% on Si, 7% on Ba, with 56% in the two unmelted outer layers. A state's shares are as our DFT code divides it among the atoms, and another division would give other shares.\nEnergy to take in a cation from BaO (space group 225, relaxed in r²SCAN in VASP) and CaO (space group 225, relaxed in r²SCAN in VASP): −1.24 ± 0.03 eV. It includes what the fast quench leaves in the glass.\nr²SCAN's root mean square force on the melted atoms was 0.31 eV/Å before it relaxed them. The largest force left in a cell has a median of 0.10 eV/Å, and is at most 1.47.", "run_times": ["melt and quench of 2 cells with the learned potential PET-MAD, 64 runs (160 atoms): 2,040 to 4,809 s each on 4 vCPUs (AMD EPYC, Intel Xeon).", "r²SCAN relaxation in our DFT code, 128 runs (160 atoms): 93 to 1,182 s each on 16 vCPUs (AMD EPYC, Intel Xeon).", "HSE06 single point in our DFT code, 4 runs (160 atoms): 399 to 710 s each on 16 vCPUs (AMD EPYC, Intel Xeon)."]}